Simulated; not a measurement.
{"material": "HfO2 with Al on 6.25% of the cation sites and compensating vacancies on 1.56% of the O sites, as a (001) film at -1% biaxial strain", "series": ["Fluorite oxides with 2 Al on cation sites and 1 anion vacancy, in a cell of 32 formula units, as a (001) film at -1% strain: the host changes", "HfO2 with 2 Al on cation sites and 1 anion vacancy, in a cell of 32 formula units, as a (001) film: the strain changes", "HfO2 with 2 X on cation sites and 1 anion vacancy, in a cell of 32 formula units, as a (001) film at -1% strain: the element X changes"], "method": "Plane-wave PAW DFT in our DFT code, with static nuclei, in a neutral periodic cell of 32 formula units, Hf30Al2O63. Structures were searched with the learned potential PET-MAD, which also proposed the steps, and relaxed on r²SCAN+rVV10's forces at the k-point (¼, ¼, ¼). Values in r²SCAN, PBEsol and LDA are each relaxed again in that functional, on its own lattice, and HSE06's are single points on the r²SCAN+rVV10 structures. Energies, gaps and charges are taken on four k-points that include Γ, after a search for lower electronic states, which also tries spin in the main method, and in the others if the gap is narrow. A gap is between the last filled and the first empty level there, a defect's included. The smooth cutoff is centred at 570 eV, or 510 eV in HSE06. The film is a bulk cell with no surfaces, whose plane is held at this strain from the same composition's stress-free polar phase (positive is tensile). It can stretch and shear out of that plane. The polar phase's long axis is a, its polar and spacer layers alternate along b, and its polar axis is c. Space groups are those of the pure oxides. The starting state was tested for a plateau by relaxing its atoms further, towards 0.001 eV/Å, and then its cell if they moved, and any fall of over 0.5 meV per formula unit was kept. The reversed states and any minimum on a route weren't tested so. The cations are in one fixed quasi-random arrangement. Coordinations are Hoppe's effective ones, with their weighted bond lengths. The dopants' and vacancies' sites aren't searched again in the reversed state, so it can differ in energy. Uniform reversal is a climbing elastic band on which the rows of anions along c are held in step, as is the ions' net shift along a and b. The atoms are otherwise free. A barrier is its top over the starting state. That top wasn't tested for a second unstable direction, so a lower way may lie beside it. The polarisation is half the charge that a reversal moves along c, by Berry phases. Those phases, and the images' and the reversed state's energies, are at (¼, ¼, ¼). The steepest slope is the field along c at which the band's own path would run downhill throughout. Nothing is relaxed in a field, so it only estimates the intrinsic coercive field. Real films switch by nuclei and moving walls, at lower fields. The free path holds no atoms, and its barrier depends on the cell's size. It was searched with PET-MAD, on which its way between the saddles rests. The other methods have only the saddle that is highest in the main one.", "known_errors": ["The checks against measurements give mean differences, for r²SCAN+rVV10 unless another method is named. Our marks were set beforehand. A value's is in brackets, and changes between compositions or stresses have to be within 50% of their size, with 80% going the right way.", "The polarisation by the tetragonal route, against spontaneous ones inferred from Y-doped HfO2 films: 12% off on 3 values (mark 20%). This met our marks.", "That polarisation, against √3 times the remanent one of (111) HfO2 films with Ce, Y or Zr: 2.1 times as large on 5 values (mark 20%); the changes are 46% off; 2 of 2 go the right way. This missed our marks. A remanent value counts only the part of a film that is polar and switches.", "The steepest slope of a uniform reversal's energy against its polarisation, on the route where it's least, against the coercive fields along c of (111) HfO2 films with Ce, Y or Zr: 7.7 times as large on 5 values (mark 50%). This missed our marks. Films switch by nuclei and moving walls.", "Barriers have no measured values. Other dopants weren't checked, nor the effects of vacancies or strain.", "VASP's r²SCAN+rVV10 differs by 4% on 22 barriers (of 74 meV per formula unit on average).", "In undoped crystals, on 24 barriers (of 106 meV per formula unit on average), the differences from the RPA are 5% for r²SCAN+rVV10, 7% for r²SCAN, 5% for PBEsol, 9% for LDA and 12% for HSE06.", "The free path is searched twice, the second time harder, and the lower sound one is kept. ", "Our DFT code warns that the Berry phases' mesh is coarse, but 2×2×4 k-points changed 15 polarisations by 0.3% at most.", "Another quasi-random arrangement of the dopants changed 48 uniform barriers by 11% on average, and 37 meV per formula unit at most."], "doubts": ["Some of these results are doubtful; see the notes after them."], "starting_state": {"r²SCAN+rVV10": {"a_b_c_A": [5.171, 4.948, 5.062], "angles_deg": [90.4, 90.4, 90.0], "volume_per_cation_site_A3": 32.38, "by_element": {"Al": {"coordination": 5.2, "bond_A": 1.912, "bader_charge_e": 2.6}, "Hf": {"coordination": 6.6, "bond_A": 2.118, "bader_charge_e": 2.73}, "O": {"coordination": 3.3, "bond_A": 2.102, "bader_charge_e": -1.38}}, "mean_anion_shifts_from_fluorite_A": {"tetragonal_along_a": 0.34, "polar_along_c": 0.252, "antipolar_along_c": 0.259}, "mean_stress_in_the_plane_GPa": -4.5}, "gap_eV": {"r²SCAN+rVV10": 4.3, "HSE06": 5.45}}, "uniform_reversal": {"by the tetragonal structure": {"motion": "The threefold oxygens go back through their fluorite sites, and the same layers end polar.", "barrier_meV_per_formula_unit": {"r²SCAN+rVV10": 69.2, "r²SCAN": 63.9, "PBEsol": 65.0, "LDA": 68.1, "HSE06": 63.6}, "polarisation_uC_per_cm2": {"r²SCAN+rVV10": 49.0, "r²SCAN": 46.9, "PBEsol": 49.7, "LDA": 51.8}, "steepest_slope_as_a_field_there_and_back_MV_per_cm": {"r²SCAN+rVV10": [17.7, 9.6], "r²SCAN": [19.0, 8.8], "PBEsol": [18.1, 9.5], "LDA": [14.8, 9.6]}, "reversed_state's_energy_meV_per_formula_unit": {"r²SCAN+rVV10": 39.5, "r²SCAN": 38.8, "PBEsol": 37.0, "LDA": 39.5}, "r²SCAN+rVV10": {"tetragonal_minimum": "a distorted one, in which only 53% of the Hf and Zr that could have eight bonds keep them", "anions'_mean_travel_against_the_cations_A": 0.504, "effective_charge_of_an_anion_over_that_travel_e": -1.99, "images": {"charge_switched_uC_per_cm2": [0.0, 7.5, 15.6, 23.2, 29.9, 45.4, 58.3, 61.1, 68.7, 76.8, 85.5, 92.9, 98.0], "energy_meV_per_formula_unit": [0.0, 9.9, 30.8, 45.7, 49.6, 39.5, 31.4, 42.1, 61.2, 69.5, 60.5, 46.2, 39.5], "largest_force_left_eV_per_A": 0.03}}, "top": {"r²SCAN+rVV10": {"a_b_c_A": [5.171, 4.948, 5.086], "angles_deg": [89.0, 88.5, 90.0], "volume_per_cation_site_A3": 32.51, "by_element": {"Al": {"coordination": 5.3, "bond_A": 1.916, "bader_charge_e": 2.6}, "Hf": {"coordination": 6.2, "bond_A": 2.102, "bader_charge_e": 2.72}, "O": {"coordination": 3.1, "bond_A": 2.088, "bader_charge_e": -1.38}}, "mean_anion_shifts_from_fluorite_A": {"tetragonal_along_a": 0.322, "polar_along_c": -0.139, "antipolar_along_c": -0.148}, "mean_stress_in_the_plane_GPa": -6.4}, "gap_eV": {"r²SCAN+rVV10": 4.38, "HSE06": 5.52}}}, "with the layers changing roles": {"motion": "The spacer layers turn polar as the polar ones turn into spacers. Halfway is the Pbcn structure, or the tetragonal one where the antipolar shift vanishes.", "barrier_meV_per_formula_unit": {"r²SCAN+rVV10": 62.0, "PBEsol": 59.1, "LDA": 60.6, "HSE06": 57.2}, "polarisation_uC_per_cm2": {"r²SCAN+rVV10": 48.4, "r²SCAN": 46.2, "PBEsol": 49.2, "LDA": 51.3}, "steepest_slope_as_a_field_there_and_back_MV_per_cm": {"r²SCAN+rVV10": [11.6, 9.1], "PBEsol": [10.8, 8.6], "LDA": [10.7, 8.5]}, "reversed_state's_energy_meV_per_formula_unit": {"r²SCAN+rVV10": 27.3, "r²SCAN": 25.7, "PBEsol": 26.8, "LDA": 30.0}, "no_field": "In r²SCAN the band takes another way, or is too irregular for one.", "antipolar_shift_near_halfway_A": {"r²SCAN+rVV10": 0.04, "r²SCAN": 0.17, "PBEsol": 0.03, "LDA": 0.03}, "r²SCAN+rVV10": {"anions'_mean_travel_against_the_cations_A": 0.5, "effective_charge_of_an_anion_over_that_travel_e": -1.98, "images": {"charge_switched_uC_per_cm2": [0.0, 5.5, 11.2, 17.0, 23.6, 30.0, 36.3, 49.5, 58.3, 67.0, 73.1, 79.8, 85.7, 91.3, 96.7], "energy_meV_per_formula_unit": [0.0, 4.5, 15.2, 28.8, 41.4, 49.4, 50.9, 51.4, 58.1, 62.1, 59.7, 51.4, 40.7, 31.6, 27.3], "largest_force_left_eV_per_A": 0.08}}, "top": {"r²SCAN+rVV10": {"a_b_c_A": [5.171, 4.948, 5.069], "angles_deg": [90.0, 88.2, 90.0], "volume_per_cation_site_A3": 32.4, "by_element": {"Al": {"coordination": 4.7, "bond_A": 1.877, "bader_charge_e": 2.6}, "Hf": {"coordination": 6.3, "bond_A": 2.109, "bader_charge_e": 2.73}, "O": {"coordination": 3.1, "bond_A": 2.091, "bader_charge_e": -1.38}}, "mean_anion_shifts_from_fluorite_A": {"tetragonal_along_a": 0.302, "polar_along_c": -0.088, "antipolar_along_c": 0.105}, "mean_stress_in_the_plane_GPa": -5.8}, "gap_eV": {"r²SCAN+rVV10": 4.45, "HSE06": 5.57}}}, "across the cation planes": {"motion": "The threefold oxygens go on through a plane of cations, by the Pbcm structure. That moves charge the opposite way to the other two routes.", "barrier_meV_per_formula_unit": {"r²SCAN+rVV10": 149.1, "r²SCAN": 162.0, "PBEsol": 148.1, "LDA": 143.9, "HSE06": 173.1}, "polarisation_uC_per_cm2": {"r²SCAN+rVV10": 71.2, "r²SCAN": 72.5, "PBEsol": 70.4, "LDA": 70.5}, "steepest_slope_as_a_field_there_and_back_MV_per_cm": {"r²SCAN+rVV10": [18.9, 15.1], "r²SCAN": [19.4, 16.1], "PBEsol": [18.8, 15.6], "LDA": [19.6, 16.3]}, "reversed_state's_energy_meV_per_formula_unit": {"r²SCAN+rVV10": 14.5, "r²SCAN": 14.2, "PBEsol": 12.7, "LDA": 13.6}, "r²SCAN+rVV10": {"anions'_mean_travel_against_the_cations_A": 0.73, "effective_charge_of_an_anion_over_that_travel_e": -2.0, "images": {"charge_switched_uC_per_cm2": [0.0, 6.7, 16.8, 31.1, 50.6, 74.9, 92.5, 109.1, 123.6, 134.9, 142.4], "energy_meV_per_formula_unit": [0.0, 8.1, 43.4, 87.3, 128.0, 149.0, 135.3, 98.9, 57.1, 25.4, 14.5], "largest_force_left_eV_per_A": 0.03}}, "top": {"r²SCAN+rVV10": {"a_b_c_A": [5.171, 4.948, 4.985], "angles_deg": [89.8, 90.0, 90.0], "volume_per_cation_site_A3": 31.89, "by_element": {"Al": {"coordination": 5.2, "bond_A": 1.914, "bader_charge_e": 2.59}, "Hf": {"coordination": 6.3, "bond_A": 2.113, "bader_charge_e": 2.71}, "O": {"coordination": 3.1, "bond_A": 2.086, "bader_charge_e": -1.38}}, "mean_anion_shifts_from_fluorite_A": {"tetragonal_along_a": 0.366, "polar_along_c": 0.627, "antipolar_along_c": 0.626}, "mean_stress_in_the_plane_GPa": -1.9}, "gap_eV": {"r²SCAN+rVV10": 3.98, "HSE06": 5.14}}}}, "easiest_uniform_route": {"r²SCAN+rVV10": "with the layers changing roles", "PBEsol": "with the layers changing roles", "LDA": "with the layers changing roles", "HSE06": "with the layers changing roles"}, "lowest_free_path_found": {"search": "PET-MAD relaxed 14 paths, towards 3 reversed states. The one that was kept, by its r²SCAN+rVV10 top, began as the route across the cation planes, taken by single rows of oxygen. It has 7 high summits in PET-MAD, of which r²SCAN+rVV10 refined 1.", "barrier_meV_per_formula_unit": {"r²SCAN+rVV10": 39.2, "r²SCAN": 40.8, "PBEsol": 37.2, "LDA": 38.3, "HSE06": 42.3}, "PET-MAD": {"deepest_well_on_the_way_under_both_polar_states_meV_per_formula_unit": 45}, "r²SCAN+rVV10": {"barrier_eV_per_cell": 1.25, "barrier_over_the_lowest_uniform_one": 0.63, "rows_of_oxygen_at_the_top": {"under a fifth of the way": 0, "on their way": 1, "over four fifths of the way": 7}}, "top": {"r²SCAN+rVV10": {"a_b_c_A": [5.171, 4.948, 5.068], "angles_deg": [90.8, 90.5, 90.0], "volume_per_cation_site_A3": 32.41, "by_element": {"Al": {"coordination": 4.7, "bond_A": 1.895, "bader_charge_e": 2.59}, "Hf": {"coordination": 6.6, "bond_A": 2.118, "bader_charge_e": 2.72}, "O": {"coordination": 3.3, "bond_A": 2.099, "bader_charge_e": -1.38}}, "mean_anion_shifts_from_fluorite_A": {"tetragonal_along_a": 0.283, "polar_along_c": 0.911, "antipolar_along_c": 0.898}, "mean_stress_in_the_plane_GPa": -3.7}, "gap_eV": {"r²SCAN+rVV10": 4.32, "HSE06": 5.47}}}, "changes": {"from": "HfO2 with Al on 6.25% of the cation sites and compensating vacancies on 1.56% of the O sites, as a (001) film at 0% biaxial strain", "the barrier to uniform reversal by the tetragonal structure, in meV per formula unit": {"r²SCAN+rVV10": 9.7, "LDA": 7.3, "HSE06": 8.9, "methods_agree_on_the_sign": "yes among these, but there is no value in r²SCAN and PBEsol", "note": "The other case's record lists a doubt on this."}, "the barrier to uniform reversal with the layers changing roles, in meV per formula unit": {"r²SCAN+rVV10": 13.2, "PBEsol": 13.6, "LDA": 11.5, "HSE06": 14.6, "methods_agree_on_the_sign": "yes among these, but there is no value in r²SCAN"}, "the barrier to uniform reversal across the cation planes, in meV per formula unit": {"r²SCAN+rVV10": -10.0, "r²SCAN": -12.5, "PBEsol": -9.5, "LDA": -7.6, "HSE06": -13.3, "methods_agree_on_the_sign": "yes"}, "the barrier on the lowest free path found, in meV per formula unit": {"r²SCAN+rVV10": 3.3, "r²SCAN": 14.8, "PBEsol": 6.8, "LDA": -1.5, "HSE06": 15.6, "methods_agree_on_the_sign": "too close to tell", "note": "The two paths lead to different reversed states, by different routes, which the methods can rank differently."}, "the polarisation that reverses by the tetragonal structure, in μC/cm²": {"r²SCAN+rVV10": 4.0, "r²SCAN": 4.3, "PBEsol": 3.9, "LDA": 3.1, "methods_agree_on_the_sign": "yes"}, "the polarisation that reverses across the cation planes, in μC/cm²": {"r²SCAN+rVV10": -1.2, "r²SCAN": -1.5, "PBEsol": -1.0, "LDA": -0.1, "methods_agree_on_the_sign": "too close to tell"}}, "r²SCAN+rVV10_structure_at_the_top_with_the_layers_changing_roles": {"cell_A": [[10.341, 0.0, 0.0], [0.0, 9.897, 0.0], [0.32, 0.002, 10.132]], "fractional_positions": {"Al": "0.9936 0.9955 0.0125; 0.2237 0.5102 0.2725", "Hf": "0.0113 0.9931 0.5264; 0.9948 0.2399 0.2569; 0.9963 0.2408 0.7758; 0.0080 0.4988 0.0191; 0.0132 0.4913 0.5180; 0.9976 0.7543 0.2607; 0.9807 0.7476 0.7646; 0.2409 0.0148 0.2678; 0.2560 0.0173 0.7565; 0.2599 0.2783 0.0394; 0.2598 0.2639 0.5176; 0.2436 0.5040 0.7677; 0.2582 0.7541 0.0306; 0.2588 0.7435 0.5051; 0.5011 0.9952 0.0301; 0.5065 0.9875 0.5251; 0.5012 0.2487 0.2782; 0.4868 0.2554 0.7838; 0.5083 0.4985 0.0323; 0.5140 0.4892 0.5288; 0.4976 0.7415 0.2741; 0.4832 0.7520 0.7760; 0.7446 0.9963 0.2738; 0.7380 0.9972 0.7731; 0.7562 0.2509 0.0256; 0.7630 0.2502 0.5262; 0.7515 0.4972 0.2730; 0.7414 0.4925 0.7735; 0.7558 0.7568 0.0259; 0.7588 0.7499 0.5215", "O": "0.1538 0.1377 0.1400; 0.0904 0.1184 0.3828; 0.1564 0.1202 0.6236; 0.0829 0.0759 0.8746; 0.1032 0.3841 0.1520; 0.1661 0.3846 0.3964; 0.1065 0.3676 0.6497; 0.1451 0.3719 0.8988; 0.1606 0.6230 0.1422; 0.0927 0.6199 0.3782; 0.1565 0.6147 0.6263; 0.0936 0.6396 0.8873; 0.0964 0.8774 0.1021; 0.1508 0.8699 0.3855; 0.1068 0.8738 0.6650; 0.4055 0.1501 0.1286; 0.3447 0.1260 0.3859; 0.4059 0.1245 0.6434; 0.3262 0.1556 0.8818; 0.3499 0.4098 0.1644; 0.4158 0.3609 0.4158; 0.3566 0.3769 0.6552; 0.3952 0.3930 0.9055; 0.4161 0.6603 0.1117; 0.3389 0.6182 0.3664; 0.4067 0.6285 0.6323; 0.3324 0.6440 0.8773; 0.3497 0.8945 0.1456; 0.4024 0.8679 0.3971; 0.3524 0.8745 0.6390; 0.3748 0.8928 0.8931; 0.6533 0.1117 0.1322; 0.5910 0.1066 0.3812; 0.6609 0.1022 0.6243; 0.5802 0.1065 0.8783; 0.6070 0.3676 0.1505; 0.6593 0.3635 0.3986; 0.6078 0.3576 0.6514; 0.6437 0.3623 0.9015; 0.6582 0.6122 0.1316; 0.5938 0.6058 0.3797; 0.6645 0.6015 0.6233; 0.5830 0.6064 0.8718; 0.6020 0.8684 0.1485; 0.6499 0.8620 0.3973; 0.6032 0.8581 0.6479; 0.6376 0.8635 0.8997; 0.9088 0.1169 0.1183; 0.8421 0.1352 0.3755; 0.9090 0.1286 0.6325; 0.8316 0.1402 0.8730; 0.8568 0.3692 0.1492; 0.9084 0.3767 0.3954; 0.8592 0.3741 0.6514; 0.8988 0.3799 0.8997; 0.9054 0.6277 0.1303; 0.8456 0.6373 0.3751; 0.9071 0.6298 0.6262; 0.8360 0.6345 0.8785; 0.8493 0.8674 0.1574; 0.9036 0.8809 0.3992; 0.8531 0.8756 0.6496; 0.9011 0.8827 0.9056"}}, "notes_on_the_results": {"doubts": ["In r²SCAN the band with the layers changing roles settled on another way than in r²SCAN+rVV10, so its top (53.9 meV per formula unit) isn't counted as this route's barrier.", "In PET-MAD the free path passes through a structure 45 meV per formula unit below both polar states. The barrier that is given counts from the start, and the climb out of that structure is larger."]}, "run_times": ["tighter r²SCAN+rVV10 relaxations of the phases in our DFT code, 7 runs (95 atoms): 67 to 208 s each on 8 vCPUs (AMD EPYC 9755, Intel Xeon).", "one route's r²SCAN+rVV10 relaxations and elastic bands in our DFT code, with starts and steps from PET-MAD, 4 runs (95 atoms): 874 to 2,506 s each on 8 vCPUs (AMD EPYC, Intel Xeon).", "a search for paths with PET-MAD, and its r²SCAN+rVV10 saddles in our DFT code, 2 runs (95 atoms): 1,757 to 1,832 s each on 16 vCPUs (Intel Xeon).", "r²SCAN+rVV10 single points in our DFT code, with a search for lower electronic states and Bader charges (95 atoms): 3,295 s on 8 vCPUs (Intel Xeon).", "the phases, bands and saddle relaxed again in r²SCAN, in our DFT code, with steps from PET-MAD (95 atoms): 5,240 s on 8 vCPUs (Intel Xeon).", "tighter r²SCAN relaxations of the phases in our DFT code (95 atoms): 474 s on 8 vCPUs (AMD EPYC).", "r²SCAN single points in our DFT code, with a search for lower electronic states (95 atoms): 1,419 s on 8 vCPUs (Intel Xeon).", "the phases, bands and saddle relaxed again in PBEsol, in our DFT code, with steps from PET-MAD (95 atoms): 1,834 s on 8 vCPUs (AMD EPYC).", "tighter PBEsol relaxations of the phases in our DFT code (95 atoms): 386 s on 8 vCPUs (Intel Xeon).", "PBEsol single points in our DFT code, with a search for lower electronic states (95 atoms): 347 s on 8 vCPUs (Intel Xeon).", "the phases, bands and saddle relaxed again in LDA, in our DFT code, with steps from PET-MAD (95 atoms): 4,301 s on 8 vCPUs (Intel Xeon).", "tighter LDA relaxations of the phases in our DFT code (95 atoms): 742 s on 8 vCPUs (Intel Xeon).", "LDA single points in our DFT code, with a search for lower electronic states (95 atoms): 177 s on 8 vCPUs (AMD EPYC).", "HSE06 single points in our DFT code, with a search for lower electronic states (95 atoms): 6,262 s on 16 vCPUs (Intel Xeon).", "r²SCAN+rVV10 single points in our DFT code, with a search for lower electronic states and Berry phases (95 atoms): 4,118 s on 8 vCPUs (Intel Xeon).", "r²SCAN single points in our DFT code, with a search for lower electronic states and Berry phases (95 atoms): 4,550 s on 8 vCPUs (Intel Xeon).", "PBEsol single points in our DFT code, with a search for lower electronic states and Berry phases (95 atoms): 1,092 s on 8 vCPUs (AMD EPYC 9755).", "LDA single points in our DFT code, with a search for lower electronic states and Berry phases (95 atoms): 1,447 s on 8 vCPUs (Intel Xeon)."]}